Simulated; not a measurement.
{"formula": "Eu3Ga5", "space_group": "Cmcm", "property": "magnetic moments under pressure", "method": {"name": "r²SCAN, from cells of slightly less and more volume with the shape and atoms relaxed, at 0 K", "program": "dft", "known_error": "In our tests of r²SCAN on three strongly magnetic metals, the net moment's fall with pressure was within 12% of the measured one in two of them, but three times too small in YFe₂, and in 29 crystals whose d ln m/d ln V was 1 or more, another meta-GGA found no magnetic order in half, and typically differed by a factor of two in the rest."}, "notes": ["The remaining notes are on the crystal's structure and ground state.", "A measured crystal that otherwise matches it is reported with a distortion to a lower symmetry, which the calculated one lacks.", "r²SCAN puts Eu's filled 4f levels too high, which narrows the gap of a compound of divalent Eu or closes it, and its volume can be 5% too small.", "r²SCAN can choose the wrong magnetic order in a metal."], "values": {"log_moment_slope_with_log_volume": 0.02, "hydrostatic_bulk_modulus_GPa": 50.9}, "structure": {"cell": {"a": 4.549, "b": 10.853, "c": 15.083}, "sites": [["Eu", "4c", 0, 0.1217, 0.25], ["Eu", "8f", 0, 0.4085, 0.1096], ["Ga", "4c", 0, 0.8262, 0.25], ["Ga", "8f", 0, 0.1162, 0.0328], ["Ga", "8f", 0, 0.2944, 0.5976]], "relaxed_in": "r²SCAN", "starting_structure": "a measured one from the Crystallography Open Database"}, "ground_state": {"method": "r²SCAN", "program": "dft", "energy_above_hull_meV_per_atom": 0, "magnetic_order": "antiferromagnetic"}, "notes_on_the_results": {"notes": ["With 2% less and more volume (steps of 0.02 in ln V), and the shape and atoms relaxed, in the same magnetic order, the pressure changes by +1.07 and −0.97 GPa, which is a bulk modulus of 50.9 GPa. Each 1% of volume changes a by 0.29%, b by 0.36% and c by 0.35%.", "The integral of the spin density's size, which is 2.72 μB per atom, changes by −0.03% when squeezed and by +0.03% when stretched, so d ln m/d ln V is 0.02.", "The remaining notes are on the crystal's structure and ground state.", "The crystal's relaxation began in space group Amm2 with 16 atoms in the primitive cell, and ended within 0.03 Å of the higher symmetry of space group Cmcm."]}, "run_times": {"this_property": ["r²SCAN relaxation in a fixed cell, 6 runs (32 atoms, 144 k-points, spin-polarised): from 2.1 min (1 step) to 4.3 min (4 steps) on 16 vCPUs, summing to 20 min."]}}